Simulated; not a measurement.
{"formula": "Mn5Ge3B", "space_group": "P6_3/mcm", "property": "electric field gradients and quadrupole couplings", "method": {"name": "r²SCAN", "program": "dft", "known_error": "In our tests on 74 crystals, none a known magnet or with a U, 83 quadrupole couplings lay typically 10% from the measured ones, but small ones can be far off, and in four salts with nearly degenerate d orbitals Fe's Mössbauer splittings were mostly 1.6 to 3 times too large."}, "notes": ["The gradients are for atoms at rest. Vzz is the tensor's principal value of largest size. A coupling is the size of eQVzz/h, for the isotope's tabulated quadrupole moment Q (Stone, IAEA, INDC(NDS)-0833, 2021). A site's number counts its element's sites in the structure's order.", "The gradients are those of the magnetic state, whose order, uneven filling of the orbitals or slight distortion can give a site a gradient or an asymmetry that the structure's symmetry forbids. Where it makes a site's atoms differ, the largest is given. An NQR line leaves out the hyperfine field of that order, which would split it.", "The remaining notes are on the crystal's structure and ground state.", "r²SCAN can give a metal moments that are too large, or that the real one lacks, and can choose the wrong order."], "caution": "Some of these results are doubtful; see the notes after them.", "values": {"sites": {"Mn1": {"Vzz_1e21_V_per_m2": -5.27, "asymmetry": 0.0, "isotope": "55Mn", "quadrupole_coupling_size_MHz": 42.1, "highest_NQR_line_MHz": 12.6}, "Mn2": {"Vzz_1e21_V_per_m2": -1.79, "asymmetry": 0.85, "isotope": "55Mn", "quadrupole_coupling_size_MHz": 14.3, "highest_NQR_line_MHz": 3.87}, "Ge": {"Vzz_1e21_V_per_m2": -9.32, "asymmetry": 0.81, "isotope": "73Ge", "quadrupole_coupling_size_MHz": 44.2, "highest_NQR_line_MHz": 6.96}, "B": {"Vzz_1e21_V_per_m2": 0.4, "asymmetry": 0.0, "Vzz_axis": "along c", "isotope": "11B", "quadrupole_coupling_size_MHz": 0.391, "highest_NQR_line_MHz": 0.196}}}, "structure": {"cell": {"a": 7.203, "c": 4.967}, "sites": [["Mn", "4d", "1/3", "2/3", 0], ["Mn", "6g", 0.2382, 0, 0.25], ["Ge", "6g", 0.5979, 0, 0.25], ["B", "2b", 0, 0, 0]], "relaxed_in": "r²SCAN", "starting_structure": "a guess, made by putting other elements into another crystal's structure, and relaxing or resizing it with learned potentials"}, "ground_state": {"method": "r²SCAN", "program": "dft", "energy_above_hull_meV_per_atom": 60, "magnetic_order": "ferromagnetic"}, "notes_on_the_results": {"notes": ["By Löwdin's projections, B's p orbital along the axis of Vzz holds 0.85 electrons, and the two across it 0.94 each on average. These counts move charge from anions to cations, so they compare only between sites with like neighbours, and to about 0.03 electron. In our tests an imbalance of under 0.2 electron followed the gradient poorly.", "At Mn1, Mn2 and Ge, a coarser mesh of k-points may change the gradient by up to a quarter, or by 0.04 × 10²¹ V/m² where it is small.", "Where the asymmetry is near 1, Vzz's sign and axis say little."]}, "run_times": {"this_property": ["r²SCAN single point with electric field gradients, 2 runs (18 atoms, spin-polarised): 35 s (490 k-points) and 80 s (1,053 k-points) on 16 vCPUs (AMD EPYC).", "r²SCAN single point (18 atoms, 490 k-points, spin-polarised): 44 s on 16 vCPUs (AMD EPYC).", "Together these used 42 vCPU-minutes."]}}